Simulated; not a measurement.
{"formula": "LaPuCd2As2O2", "space_group": "P4mm", "property": "altermagnetism and spin splitting", "method": {"name": "r²SCAN", "program": "dft", "known_error": "Its classing of a given order agreed with a second analysis for all 137 antiferromagnets in our tests, so it is as sure as the calculated order and structure."}, "notes": ["These values belong to the calculated collinear order, which may well not be the real one, and another order would have others.", "In the calculated order, spins are opposed in all of the Pu–Pu pairs at 4.20 Å and in none at 5.94 Å. The real crystal's pattern can be another.", "The values leave out spin–orbit coupling.", "The remaining notes are on the crystal's structure and ground state.", "A partly filled 5f shell has several states in r²SCAN, and a calculation can end in one that is up to 0.1 eV per atom above the lowest, with another gap and another ranking of the magnetic orders.", "The moments on plutonium are the spins alone, without the orbital moment, which opposes the spin and is usually as large or larger. The real moments on plutonium, and their order, may be quite different, or they may vanish. With five 5f electrons plutonium's real moment is about 1 μB at most, and with six it is zero, so a larger spin here doesn't mean a larger real moment.", "r²SCAN puts the filled 5f levels of plutonium too high and the empty ones too low, so the real gap may be much wider than r²SCAN's.", "The ground state's two gaps alone don't show whether spin–orbit coupling has inverted the bands.", "With spin–orbit coupling a gap in r²SCAN is usually too narrow, unless the bands are inverted, so it needn't be nearer the real one than the gap without.", "r²SCAN can choose the wrong magnetic order, or give one to a crystal that really has none."], "values": {"is_altermagnet": false, "largest_spin_moment_within_a_sphere_μB": 4.37}, "structure": {"cell": {"a": 4.2, "c": 9.212}, "sites": [["La", "1a", 0, 0, 0], ["Pu", "1b", 0.5, 0.5, 0.2458], ["Cd", "2c", 0.5, 0, 0.6248], ["As", "1a", 0, 0, 0.4334], ["As", "1b", 0.5, 0.5, 0.822], ["O", "2c", 0.5, 0, 0.1315]], "relaxed_in": "r²SCAN", "starting_structure": "a calculated one from the Open Quantum Materials Database"}, "ground_state": {"method": "r²SCAN", "program": "dft", "energy_above_hull_meV_per_atom": 25, "magnetic_order": "antiferromagnetic"}, "notes_on_the_results": {"notes": ["It isn't an altermagnet, since a translation takes one spin's atoms to the other's, which makes the two spins' bands the same at every k-point. None of the orders that were searched is one."]}}